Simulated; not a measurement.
{"series": "Core levels of compounds of Co, as free molecules", "what_changes": "the ligands", "about": "These values are gathered from the members' own records, and the series may have further members that aren't given here. A pair of members is compared in the methods that have both. The methods disagree on it if two put it in opposite orders, each by more than any stated margin, and it's otherwise too close to tell if one is within that margin. Signs are counted likewise. A percentage is null where the mean size is within the margin. Agreement between methods doesn't show that they're right.", "quantities": [{"quantity": "Co 2p3/2 binding energy from the vacuum level, in eV", "methods_and_checks": ["Plane-wave PAW DFT in VASP 6.6.1, as the difference of total energies with and without a core hole, corrected on a surface for the hole's periodic images. Each functional takes the same structure, which r²SCAN+rVV10 in our DFT code relaxed, mostly from a learned potential's proposal. Each element's binding energies are tied to one measured line, so the functionals' agreement on their size shows little, and it's their changes between members that test them. The runs have a frozen core, and on our test molecules r²SCAN's 2p shifts of Al, Si, P and S were on average 6 to 7% larger than all-electron PySCF's, by up to 0.6 eV, and some metals' were off by as large a share or more. A small shift whose initial- and final-state parts nearly cancel can be off by a larger one. A member with unlike atoms of an element gives the sort that its note names. Unless the quantity names an element, that atom can be of another element from one member to the next, as the one that binds comes first. Outside metals each face has its own zero, its vacuum level, so a change of binding energy between faces includes that of their potentials, and spectra wouldn't show it as it stands. Members can differ in their site and coverage, and their own records have the known errors."], "members": [{"member": "Co(CO)3(NO)", "note": "2p3/2 of Co bonded to N and 3 C", "r²SCAN": 787.76, "HSE06": 787.56, "RPBE": 787.58, "PBEsol": 787.69}, {"member": "CoCp(CO)2", "note": "2p3/2 of Co bonded to 7 C", "r²SCAN": 786.47, "HSE06": 786.47, "RPBE": 786.33, "PBEsol": 786.43}, {"member": "Co(acac)3", "note": "2p3/2 of Co bonded to 6 O; its own record has a doubt", "r²SCAN": 786.63, "HSE06": 787.88, "RPBE": 786.07, "PBEsol": 786.1}], "agreement": {"margin": 0.1, "all methods": {"on_each_member's_sign": {"agree": 3, "disagree": 0}, "on_each_pair's_order": {"agree": 1, "disagree": 2}}, "HSE06 against r²SCAN": {"on_each_member's_sign": {"agree": 3, "disagree": 0}, "on_each_pair's_order": {"agree": 2, "disagree": 1}, "mean_difference": 0.35, "mean_absolute_difference_as_percent_of_the_mean_size": 0.1, "mean_absolute_difference_in_changes_between_members_as_percent_of_their_mean_size": 112.4}, "RPBE against r²SCAN": {"on_each_member's_sign": {"agree": 3, "disagree": 0}, "on_each_pair's_order": {"agree": 2, "disagree": 1}, "mean_difference": -0.293, "mean_absolute_difference_as_percent_of_the_mean_size": 0.0, "mean_absolute_difference_in_changes_between_members_as_percent_of_their_mean_size": 32.6}, "PBEsol against r²SCAN": {"on_each_member's_sign": {"agree": 3, "disagree": 0}, "on_each_pair's_order": {"agree": 2, "disagree": 1}, "mean_difference": -0.213, "mean_absolute_difference_as_percent_of_the_mean_size": 0.0, "mean_absolute_difference_in_changes_between_members_as_percent_of_their_mean_size": 38.0}}}, {"quantity": "C 1s binding energy from the vacuum level, in eV", "methods_and_checks": ["Plane-wave PAW DFT in VASP 6.6.1, as the difference of total energies with and without a core hole, corrected on a surface for the hole's periodic images. Each functional takes the same structure, which r²SCAN+rVV10 in our DFT code relaxed, mostly from a learned potential's proposal. Each element's binding energies are tied to one measured line, so the functionals' agreement on their size shows little, and it's their changes between members that test them. The runs have a frozen core, and on our test molecules r²SCAN's 2p shifts of Al, Si, P and S were on average 6 to 7% larger than all-electron PySCF's, by up to 0.6 eV, and some metals' were off by as large a share or more. A small shift whose initial- and final-state parts nearly cancel can be off by a larger one. A member with unlike atoms of an element gives the sort that its note names. Unless the quantity names an element, that atom can be of another element from one member to the next, as the one that binds comes first. Outside metals each face has its own zero, its vacuum level, so a change of binding energy between faces includes that of their potentials, and spectra wouldn't show it as it stands. Members can differ in their site and coverage, and their own records have the known errors."], "members": [{"member": "Co(CO)3(NO)", "note": "1s of C bonded to O and Co", "r²SCAN": 293.87, "HSE06": 294.28, "RPBE": 293.51, "PBEsol": 293.85}, {"member": "CoCp(CO)2", "note": "1s of C bonded to H, 2 C and Co", "r²SCAN": 290.89, "HSE06": 290.86, "RPBE": 290.79, "PBEsol": 291.0}, {"member": "Co(acac)3", "note": "1s of C bonded to 3 H and C", "r²SCAN": 290.35, "HSE06": 290.42, "RPBE": 290.26, "PBEsol": 290.33}], "agreement": {"margin": 0.1, "all methods": {"on_each_member's_sign": {"agree": 3, "disagree": 0}, "on_each_pair's_order": {"agree": 3, "disagree": 0}}, "HSE06 against r²SCAN": {"on_each_member's_sign": {"agree": 3, "disagree": 0}, "on_each_pair's_order": {"agree": 3, "disagree": 0}, "mean_difference": 0.15, "mean_absolute_difference_as_percent_of_the_mean_size": 0.1, "mean_absolute_difference_in_changes_between_members_as_percent_of_their_mean_size": 12.5}, "RPBE against r²SCAN": {"on_each_member's_sign": {"agree": 3, "disagree": 0}, "on_each_pair's_order": {"agree": 3, "disagree": 0}, "mean_difference": -0.183, "mean_absolute_difference_as_percent_of_the_mean_size": 0.1, "mean_absolute_difference_in_changes_between_members_as_percent_of_their_mean_size": 7.7}, "PBEsol against r²SCAN": {"on_each_member's_sign": {"agree": 3, "disagree": 0}, "on_each_pair's_order": {"agree": 3, "disagree": 0}, "mean_difference": 0.0233, "mean_absolute_difference_as_percent_of_the_mean_size": 0.0, "mean_absolute_difference_in_changes_between_members_as_percent_of_their_mean_size": 3.7}}}, {"quantity": "O 1s binding energy from the vacuum level, in eV", "methods_and_checks": ["Plane-wave PAW DFT in VASP 6.6.1, as the difference of total energies with and without a core hole, corrected on a surface for the hole's periodic images. Each functional takes the same structure, which r²SCAN+rVV10 in our DFT code relaxed, mostly from a learned potential's proposal. Each element's binding energies are tied to one measured line, so the functionals' agreement on their size shows little, and it's their changes between members that test them. The runs have a frozen core, and on our test molecules r²SCAN's 2p shifts of Al, Si, P and S were on average 6 to 7% larger than all-electron PySCF's, by up to 0.6 eV, and some metals' were off by as large a share or more. A small shift whose initial- and final-state parts nearly cancel can be off by a larger one. A member with unlike atoms of an element gives the sort that its note names. Unless the quantity names an element, that atom can be of another element from one member to the next, as the one that binds comes first. Outside metals each face has its own zero, its vacuum level, so a change of binding energy between faces includes that of their potentials, and spectra wouldn't show it as it stands. Members can differ in their site and coverage, and their own records have the known errors."], "members": [{"member": "Co(CO)3(NO)", "note": "1s of O bonded to C", "r²SCAN": 540.08, "HSE06": 540.13, "RPBE": 539.86, "PBEsol": 540.09}, {"member": "CoCp(CO)2", "note": "1s of O bonded to C", "r²SCAN": 539.02, "HSE06": 539.1, "RPBE": 538.86, "PBEsol": 539.08}, {"member": "Co(acac)3", "note": "1s of O bonded to C and Co", "r²SCAN": 536.64, "HSE06": 536.61, "RPBE": 536.52, "PBEsol": 536.76}], "agreement": {"margin": 0.1, "all methods": {"on_each_member's_sign": {"agree": 3, "disagree": 0}, "on_each_pair's_order": {"agree": 3, "disagree": 0}}, "HSE06 against r²SCAN": {"on_each_member's_sign": {"agree": 3, "disagree": 0}, "on_each_pair's_order": {"agree": 3, "disagree": 0}, "mean_difference": 0.0333, "mean_absolute_difference_as_percent_of_the_mean_size": 0.0, "mean_absolute_difference_in_changes_between_members_as_percent_of_their_mean_size": 3.2}, "RPBE against r²SCAN": {"on_each_member's_sign": {"agree": 3, "disagree": 0}, "on_each_pair's_order": {"agree": 3, "disagree": 0}, "mean_difference": -0.167, "mean_absolute_difference_as_percent_of_the_mean_size": 0.0, "mean_absolute_difference_in_changes_between_members_as_percent_of_their_mean_size": 2.9}, "PBEsol against r²SCAN": {"on_each_member's_sign": {"agree": 3, "disagree": 0}, "on_each_pair's_order": {"agree": 3, "disagree": 0}, "mean_difference": 0.0633, "mean_absolute_difference_as_percent_of_the_mean_size": 0.0, "mean_absolute_difference_in_changes_between_members_as_percent_of_their_mean_size": 3.2}}}]}